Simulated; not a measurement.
{"subject": "A step of wet etching: the Si–O bond of Si(CH₂NH₂)(OH)₂–OSiH₃, attacked in water by H₃PO₄, with 3 further water molecules", "context": "The cluster is a free molecule that stands for one site of a low-k film or a silane's monolayer, with no lattice to hold it. The etchant is met in hot phosphoric acid. Clusters and etchants are crossed systematically, so this needn't be a workable etch, and one step's rate isn't a film's etch rate.", "cluster_smiles": "NC[Si:1](O)(O)[O:2][SiH3]", "etchant_smiles": "[OH:3]P(O)(O)=O", "numbered_atoms": "1 is the centre, 2 leaves it, and 3 or an atom like it attacks. Protons on N, O, S and halogens are free to move, so the names are of the starting forms.", "total_charge": 0, "method": {"search": "A learned potential (OrbMol-v2), with a correction for the solvent that we fitted to DFT, searched at random for the complexes, intermediates and saddles, with protons passing directly or by way of the other molecules. It kept only paths on which the named etchant breaks the named bond, though a water may bind the centre too, and which leave the cluster's other bonds whole. So an attack by another of the molecules, on another bond or on a capping group may be faster. Most of that search ran on a quicker network that we taught to copy the potential, which then refined the lowest. All structures are closed shells, so no path by way of radicals, or of the solid's own electrons and holes, was searched.", "structures_and_vibrations": "B3LYP-D4 in PySCF, in a C-PCM continuum of water with SMD's radii (but at least 2 Å for metals), then converged the lowest candidates, followed each saddle downhill to both its ends by relaxations in short steps, and gave the vibrations, by differences of its forces. Its basis is def2-SVP on H to F, and def2-TZVP on heavier atoms without the main groups' f functions, with diffuse functions on N, chalcogens and halogens. Every structure, vibration and energy here is from DFT or beyond. ", "energies": "Final energies are single points by PySCF, in the def2-TZVPD basis with density fitting, in SMD's continuum of water at 25 °C, with SMD18's radii for Br and I and at least 2 Å for each metal. Elements past Kr have def2's scalar-relativistic core potentials, and there is no other relativity, no spin–orbit coupling and no counterpoise correction. The second continuum is C-PCM, with 1.2 times the van der Waals radii (1.32 Å for H, and at least 2.4 Å for metals) and no surface tensions. The values in a vacuum are on the same structures. There most ions with two or more negative charges don't bind their last electrons, which only the basis holds in. CCSD(T) is a composite estimate of its basis limit in a vacuum, with ωB97M-V's solvation energy added: Hartree–Fock in quadruple zeta, MP2's correlation extrapolated from triple and quadruple zeta (both by PySCF), and Psi4's DLPNO-CCSD(T) less its local MP2 in triple zeta, with its normal cut-offs, but for a tight one on pairs and looser ones on triples. The bases are jun-cc-pV(n+d)Z for H, B to F and Al to Cl, cc-pwCVnZ for the d block, and aug-cc-pwCVnZ less its highest diffuse shell for the heavier p block, with core potentials from Cu on. The d block's outer cores and the heavier p block's d shells are correlated, and other cores are frozen. On 14 small reactions of ours, the local approximation was 0.014 eV (0.6% of their mean size) from canonical CCSD(T) on average, and at most 0.04 eV (3%), and bound every complex a little too weakly.", "charges_and_bond_orders": "Charges, Wiberg's bond orders (both in intrinsic atomic orbitals) and frontier levels are ωB97M-V's in SMD. Atoms are numbered by their lines in that point's own structure, and angles are in degrees.", "free_energies": "A free energy adds to each method's energy the zero-point and thermal terms of a rigid rotor and harmonic oscillator, with Grimme's free-rotor entropy for soft modes, at 1 mol/L. Each state is the lowest arrangement that was found for it, with no symmetry number or entropy of conformers, so values are for one bond. Changes of conformer and of hydrogen bonds, the moves of protons away from an intermediate's centre or within the reactants' and products' complexes, and a metal's uptake of water are all taken to be fast.", "barriers_and_rates": "The barrier is the largest rise in free energy along the path, from the separate reactants, their complex, or any intermediate that is reached before that rise's top. B3LYP-D4, with estimated thermal terms, judges which minima off the path are so reached. But where such a minimum seemed deep enough to raise the barrier, and its way in lay within about 30 kJ/mol of that top, ωB97M-V at 25 °C settles it for all methods. Every method's barrier is along the path that is lowest by ωB97M-V, which needn't be its own lowest. Rates are Eyring's, with no tunnelling or recrossing. The continuum is that of pure water at 25 °C at every temperature, which is a rough stand-in for a hot or concentrated bath, and its own entropy is counted in the energy. Bringing molecules together costs a gas's entropy here, so a barrier from the separate reactants probably grows too fast with temperature, by roughly 15 kJ/mol in 100 K, and these rates give no reliable activation energy."}, "known_errors": "These calculations missed their check against measurements, in every method. On 31 measured rates of molecules in water, ωB97M-V's barriers are 13 kJ/mol (17%) off on average, which is over a hundredfold in rate. It orders 49 of 53 clearly different pairs of molecules' rates rightly, but its differences are about as far off as the measured ones are large. Against 19 etch rates of Si, Ge and their compounds, each taken as one site's barrier, it's 27 kJ/mol (30%) off, and orders only 16 of 21 clear pairs rightly, so it doesn't predict selectivities. Its 22 activation energies are 30 kJ/mol (51%) too low on average. No molecule tested an oxidation, fluoride's attack on Si, or any bond of Si or Ge but Si–O, and nothing tested HfO₂, ZrO₂, a low-k film or any III–V compound but AlN. For Si–O bonds, ωB97M-V's barriers are 13 kJ/mol (19%) too high on average for four methylsiloxanes with H₃O⁺ and OH⁻, but 30 (30%) too low against six etch rates of silica. In our own tests, three new searches in place of the one, with an earlier and less thorough way of following them up, moved 102 barriers by 4 kJ/mol (6%) on average, 13 of them by over 10, and by at most 26. Converging and vibrating the structures again in a triple-zeta basis on every atom moved 21 smaller cases' barriers by 1.2 kJ/mol (1.4%) on average, and by at most 4. The forces leave out the grid's response. Adding it, on a finer grid, moved 34 structures' free energies by 0.3 kJ/mol on average (0.4% of a typical barrier), and by at most 3.", "separate_reactants": {"about": "The zero of every level is the cluster alone at 1 mol/L, and the etchant together with its waters at 1 mol/L, each in the continuum.", "cluster": {"centre": "Si3", "centre's_charge": 1.85, "centre's_neighbours": [{"atoms": "Si3–O6", "group": "O(Si), which leaves", "length_ang": 1.633, "bond_order": 0.72, "charge": -1.02, "hydrogen_bonds_accepted": 0}, {"atoms": "Si3–C2", "group": "CH₂(N)", "length_ang": 1.858, "bond_order": 0.77, "charge": -0.59, "angle_from_the_leaving_atom": 111}, {"atoms": "Si3–O4", "group": "OH", "length_ang": 1.651, "bond_order": 0.74, "charge": -0.92, "hydrogen_bonds_accepted": 0, "angle_from_the_leaving_atom": 104}, {"atoms": "Si3–O5", "group": "OH", "length_ang": 1.643, "bond_order": 0.77, "charge": -0.91, "hydrogen_bonds_accepted": 0, "angle_from_the_leaving_atom": 110}], "highest_filled_eV": -9.323, "lowest_empty_eV": 0.763}, "etchant_with_its_waters": {"molecules": "H₃PO₄ + 3 H₂O", "highest_filled_eV": -11.023, "imaginary_modes_counted_as_real_per_cm": ["14i"]}}, "mechanism": "associative: the centre takes a new group, and the bond breaks afterwards", "lowest_path_found": [{"point": "the reactants' complex", "molecules": "Si₂CH₁₀NO₃⁺ + H₂PO₄⁻ + 3 H₂O", "free_energy_at_25_C_kJ_per_mol": {"ωB97M-V": -37.9, "PBE0-D3(BJ)": -50.2, "r²SCAN-D4": -51.7, "LC-ωPBE-D3(BJ)": -40.1, "ωB97M-V in C-PCM": -40.9}, "energy_without_thermal_terms_by_ωB97M-V_kJ_per_mol": -117.7, "centre": "Si3", "centre's_charge": 1.84, "centre's_neighbours": [{"atoms": "Si3–O6", "group": "O(Si), which leaves", "length_ang": 1.627, "bond_order": 0.73, "charge": -1.01, "hydrogen_bonds_accepted": 0}, {"atoms": "Si3–C2", "group": "CH₂(N)", "length_ang": 1.881, "bond_order": 0.72, "charge": -0.6, "angle_from_the_leaving_atom": 104}, {"atoms": "Si3–O4", "group": "OH", "length_ang": 1.629, "bond_order": 0.79, "charge": -0.94, "hydrogen_bonds_accepted": 0, "angle_from_the_leaving_atom": 108}, {"atoms": "Si3–O5", "group": "OH", "length_ang": 1.64, "bond_order": 0.76, "charge": -0.91, "hydrogen_bonds_accepted": 1, "angle_from_the_leaving_atom": 111}]}, {"point": "saddle 1", "what": "Between the two ends of its descents, Si3–O11 forms.", "unstable_mode_per_cm": "114i", "that_mode_mostly_changes": ["Si3–O11"], "free_energy_at_25_C_kJ_per_mol": {"ωB97M-V": -11.7, "PBE0-D3(BJ)": -15.1, "r²SCAN-D4": -20.8, "LC-ωPBE-D3(BJ)": -12.5, "ωB97M-V in C-PCM": -11.6}, "energy_without_thermal_terms_by_ωB97M-V_kJ_per_mol": -98.4, "centre": "Si3", "centre's_charge": 1.79, "centre's_neighbours": [{"atoms": "Si3–O6", "group": "O(Si), which leaves", "length_ang": 1.688, "bond_order": 0.63, "charge": -1.03, "hydrogen_bonds_accepted": 0}, {"atoms": "Si3–C2", "group": "CH₂(N)", "length_ang": 1.892, "bond_order": 0.73, "charge": -0.57, "angle_from_the_leaving_atom": 96}, {"atoms": "Si3–O4", "group": "OH", "length_ang": 1.642, "bond_order": 0.78, "charge": -0.92, "hydrogen_bonds_accepted": 0, "angle_from_the_leaving_atom": 99}, {"atoms": "Si3–O5", "group": "OH", "length_ang": 1.673, "bond_order": 0.7, "charge": -0.87, "hydrogen_bonds_accepted": 1, "angle_from_the_leaving_atom": 96}, {"atoms": "Si3–O11", "group": "O(P)", "length_ang": 2.272, "bond_order": 0.23, "charge": -1.04, "hydrogen_bonds_accepted": 0, "angle_from_the_leaving_atom": 174}]}, {"point": "intermediate 1", "what": "an adduct", "molecules": "Si₂CH₁₂PNO₇ + 3 H₂O", "free_energy_at_25_C_kJ_per_mol": {"ωB97M-V": -20.2, "PBE0-D3(BJ)": -24.0, "r²SCAN-D4": -29.8, "LC-ωPBE-D3(BJ)": -22.8, "ωB97M-V in C-PCM": -22.0}, "energy_without_thermal_terms_by_ωB97M-V_kJ_per_mol": -108.6, "centre": "Si3", "centre's_charge": 1.78, "centre's_neighbours": [{"atoms": "Si3–O6", "group": "O(Si), which leaves", "length_ang": 1.743, "bond_order": 0.55, "charge": -1.04, "hydrogen_bonds_accepted": 0}, {"atoms": "Si3–C2", "group": "CH₂(N)", "length_ang": 1.904, "bond_order": 0.7, "charge": -0.58, "angle_from_the_leaving_atom": 90}, {"atoms": "Si3–O4", "group": "OH", "length_ang": 1.669, "bond_order": 0.73, "charge": -0.91, "hydrogen_bonds_accepted": 0, "angle_from_the_leaving_atom": 93}, {"atoms": "Si3–O5", "group": "OH", "length_ang": 1.693, "bond_order": 0.67, "charge": -0.87, "hydrogen_bonds_accepted": 1, "angle_from_the_leaving_atom": 92}, {"atoms": "Si3–O11", "group": "O(P)", "length_ang": 1.886, "bond_order": 0.42, "charge": -0.99, "hydrogen_bonds_accepted": 0, "angle_from_the_leaving_atom": 176}]}, {"point": "saddle 2", "what": "Between the two ends of its descents, Si3–O6 breaks and H25 moves from O8 to O6.", "unstable_mode_per_cm": "380i", "that_mode_mostly_changes": ["O8–H25", "O6–H25"], "free_energy_at_25_C_kJ_per_mol": {"ωB97M-V": 11.9, "PBE0-D3(BJ)": 2.8, "r²SCAN-D4": -2.2, "LC-ωPBE-D3(BJ)": 3.4, "ωB97M-V in C-PCM": 10.7}, "energy_without_thermal_terms_by_ωB97M-V_kJ_per_mol": -65.6, "centre": "Si3", "centre's_charge": 1.78, "centre's_neighbours": [{"atoms": "Si3–O6", "group": "OH(Si), which leaves", "length_ang": 1.943, "bond_order": 0.38, "charge": -0.89, "hydrogen_bonds_accepted": 0}, {"atoms": "Si3–C2", "group": "CH₂(N)", "length_ang": 1.925, "bond_order": 0.68, "charge": -0.57, "angle_from_the_leaving_atom": 178}, {"atoms": "Si3–O4", "group": "OH", "length_ang": 1.67, "bond_order": 0.73, "charge": -0.91, "hydrogen_bonds_accepted": 0, "angle_from_the_leaving_atom": 88}, {"atoms": "Si3–O5", "group": "OH", "length_ang": 1.686, "bond_order": 0.67, "charge": -0.86, "hydrogen_bonds_accepted": 1, "angle_from_the_leaving_atom": 83}, {"atoms": "Si3–O12", "group": "O(P)", "length_ang": 1.692, "bond_order": 0.63, "charge": -0.99, "hydrogen_bonds_accepted": 0, "angle_from_the_leaving_atom": 87}], "other_changing_bonds": [{"atoms": "O6–H25", "length_ang": 1.138, "bond_order": 0.48}, {"atoms": "O8–H25", "length_ang": 1.28, "bond_order": 0.35}]}, {"point": "the products' complex", "molecules": "SiCH₈PNO₆ + SiH₄O + 3 H₂O", "free_energy_at_25_C_kJ_per_mol": {"ωB97M-V": -28.7, "PBE0-D3(BJ)": -42.2, "r²SCAN-D4": -41.6, "LC-ωPBE-D3(BJ)": -35.9, "ωB97M-V in C-PCM": -26.7}, "energy_without_thermal_terms_by_ωB97M-V_kJ_per_mol": -106.5, "centre": "Si3", "centre's_charge": 1.85, "centre's_neighbours": [{"atoms": "Si3–O6", "group": "OH(Si), which leaves", "length_ang": 3.745, "bond_order": 0, "charge": -0.91, "hydrogen_bonds_accepted": 1}, {"atoms": "Si3–C2", "group": "CH₂(N)", "length_ang": 1.877, "bond_order": 0.75, "charge": -0.59}, {"atoms": "Si3–O4", "group": "OH", "length_ang": 1.637, "bond_order": 0.77, "charge": -0.91, "hydrogen_bonds_accepted": 0}, {"atoms": "Si3–O5", "group": "OH", "length_ang": 1.621, "bond_order": 0.81, "charge": -0.93, "hydrogen_bonds_accepted": 0}, {"atoms": "Si3–O12", "group": "O(P)", "length_ang": 1.643, "bond_order": 0.69, "charge": -0.99, "hydrogen_bonds_accepted": 0}]}], "barrier": {"at_25_C_kJ_per_mol": {"ωB97M-V": 49.8, "PBE0-D3(BJ)": 53.0, "r²SCAN-D4": 49.5, "LC-ωPBE-D3(BJ)": 43.5, "ωB97M-V in C-PCM": 51.6}, "range_over_the_methods_kJ_per_mol": 9.5, "that_range_as_percent_of_ωB97M-V's_barrier": 19, "by_ωB97M-V_it_runs": "from the reactants' complex to saddle 2", "its_parts_by_ωB97M-V_kJ_per_mol": {"energy_in_a_vacuum": 75.0, "the_continuum": -22.9, "zero_point_energy": -8.4, "thermal_enthalpy": -1.9, "minus_T_times_entropy": 8.1}, "the_same_rise_by_the_structures'_B3LYP-D4_kJ_per_mol": 65.9}, "rates": [{"celsius": 25, "barrier_by_ωB97M-V_kJ_per_mol": 49.8, "log10_of_the_rate_per_second_with_1_mol_per_L_of_etchant": {"ωB97M-V": 4.1, "PBE0-D3(BJ)": 3.5, "r²SCAN-D4": 4.1, "LC-ωPBE-D3(BJ)": 5.2, "ωB97M-V in C-PCM": 3.8}, "log10_of_the_dilute_rate_constant_from_the_separate_reactants_by_ωB97M-V_L_per_mol_s": "so high that the reactants' meeting would limit it"}, {"celsius": 80, "barrier_by_ωB97M-V_kJ_per_mol": 50.9, "log10_of_the_rate_per_second_with_1_mol_per_L_of_etchant": {"ωB97M-V": 5.3, "PBE0-D3(BJ)": 4.9, "r²SCAN-D4": 5.4, "LC-ωPBE-D3(BJ)": 6.3, "ωB97M-V in C-PCM": 5.1}}, {"celsius": 160, "barrier_by_ωB97M-V_kJ_per_mol": 52.6, "log10_of_the_rate_per_second_with_1_mol_per_L_of_etchant": {"ωB97M-V": 6.6, "PBE0-D3(BJ)": 6.2, "r²SCAN-D4": 6.6, "LC-ωPBE-D3(BJ)": 7.4, "ωB97M-V in C-PCM": 6.4}}], "net_reaction": {"about": "That bond's reaction with the neutral reagent, between separate molecules in the continuum with no explicit water, each at 1 mol/L but for water, which is pure. The form of NC[Si](O)(O)OP(=O)(O)O that is used has NH₃(C) and O(P) in place of the named form's NH₂(C) and OH(P), since none was found that is clearly lower by ωB97M-V. Against eight measured equilibria, ωB97M-V's net reactions are 28 kJ/mol (109%) too favourable for the four in which HF replaces a borate's OH, and 6 (47%) off on average for the rest.", "smiles": "NC[Si](O)(O)O[SiH3] + O=P(O)(O)O >> NC[Si](O)(O)OP(=O)(O)O + O[SiH3]", "free_energy_at_25_C_kJ_per_mol": {"ωB97M-V": -52.0, "PBE0-D3(BJ)": -57.8, "r²SCAN-D4": -57.5, "LC-ωPBE-D3(BJ)": -58.4, "CCSD(T)": -52.9, "ωB97M-V in C-PCM": -40.4}, "energy_without_thermal_terms_by_ωB97M-V_kJ_per_mol": -68.7}, "other_saddles_or_held_points": {"about": "These are the structures' own B3LYP-D4 energies, with no thermal terms, above the reactants' complex. None is on the paths above.", "list": [{"between": ["the products' complex", "an adduct"], "is_a_saddle": true, "energy_kJ_per_mol": 62.7, "changing_bonds_ang": ["Si–O 2.29"]}, {"between": ["the reactants' complex", "an adduct"], "is_a_saddle": true, "energy_kJ_per_mol": 72.5, "changing_bonds_ang": ["Si–O 1.86", "O–H 1.17", "O–H 1.25"]}, {"between": ["an adduct", "an adduct"], "is_a_saddle": true, "energy_kJ_per_mol": 84.6, "changing_bonds_ang": ["O–H 1.41", "O–H 1.54", "O–H 1.08", "O–H 1.04"]}, {"between": ["the products' complex", "an adduct"], "is_a_saddle": true, "energy_kJ_per_mol": 93.6, "changing_bonds_ang": ["O–H 1.35", "O–H 1.61", "O–H 1.02", "O–H 1.10"]}]}, "starts_in_the_search": 10463, "series": ["Si(OH)₂R–OSiH₃, in which what changes is the group R on the centre", "Si(CH₂NH₂)(OH)₂–OSiH₃ with each etchant"], "structures_ang": {"the separate cluster": ["N -1.059 0.632 -1.532", "C 0.267 1.079 -1.071", "Si 1.018 -0.174 0.078", "O 1.185 -1.661 -0.619", "O 2.465 0.431 0.565", "O 0.057 -0.453 1.368", "Si -1.498 -0.588 1.896", "H -1.496 1.349 -2.113", "H -0.977 -0.198 -2.120", "H 0.977 1.313 -1.890", "H 0.149 2.013 -0.495", "H 1.740 -1.738 -1.410", "H 3.045 -0.106 1.126", "H -2.243 -1.572 1.075", "H -2.178 0.728 1.840", "H -1.448 -1.055 3.302"], "the reactants' complex": ["N -0.210 -0.688 -2.142", "C -0.077 -1.917 -1.306", "Si 0.166 -1.633 0.538", "O -1.187 -1.133 1.294", "O 1.397 -0.570 0.751", "O 0.558 -3.099 1.122", "Si 0.420 -4.238 2.304", "O -3.665 2.588 -0.149", "P -2.188 1.963 -0.239", "O -1.328 3.249 -0.617", "O -2.232 0.970 -1.362", "O -1.761 1.437 1.114", "O 0.831 1.744 1.911", "O 2.235 0.720 -1.522", "O 1.315 3.068 -0.514", "H -0.391 -0.930 -3.123", "H 0.664 -0.127 -2.122", "H -0.980 -2.527 -1.454", "H 0.773 -2.498 -1.696", "H -1.453 -0.169 1.232", "H 1.222 0.277 1.267", "H 1.040 -3.745 3.558", "H 1.121 -5.458 1.844", "H -1.011 -4.543 2.548", "H -3.794 3.197 0.598", "H -0.329 3.143 -0.597", "H -0.998 -0.058 -1.826", "H -0.140 1.711 1.725", "H 1.163 2.342 1.209", "H 3.119 0.564 -1.888", "H 2.185 0.205 -0.683", "H 1.729 2.298 -0.979", "H 1.804 3.857 -0.794"], "saddle 1": ["N 0.244 1.701 1.325", "C 0.857 0.431 1.797", "Si 0.556 -1.147 0.799", "O 0.973 -1.150 -0.790", "O -0.626 -2.205 1.332", "O 1.873 -2.008 1.411", "Si 3.431 -2.290 1.000", "O -2.963 -0.813 -1.651", "P -1.871 0.250 -1.221", "O -2.748 1.570 -1.199", "O -1.347 -0.081 0.165", "O -0.761 0.356 -2.246", "O 0.911 2.334 -1.374", "O -2.661 -3.019 -0.295", "O -1.355 3.795 -0.978", "H -0.766 1.562 1.182", "H 0.393 2.468 1.990", "H 0.516 0.254 2.828", "H 1.944 0.591 1.841", "H 0.422 -0.634 -1.426", "H -0.244 -2.969 1.792", "H 4.125 -1.028 0.631", "H 3.526 -3.232 -0.144", "H 4.118 -2.890 2.171", "H -2.870 -1.700 -1.167", "H -2.225 2.430 -1.128", "H 0.626 1.992 0.400", "H 0.423 1.597 -1.822", "H 1.752 2.445 -1.841", "H -2.317 -3.752 -0.828", "H -1.917 -2.761 0.306", "H -1.568 4.437 -1.672", "H -0.450 3.465 -1.190"], "intermediate 1": ["N -0.399 1.810 1.613", "C 0.633 0.746 1.795", "Si 0.498 -0.851 0.767", "O 1.176 -0.935 -0.755", "O -0.431 -2.135 1.363", "O 1.941 -1.458 1.532", "Si 3.495 -1.646 1.085", "O -3.080 -0.997 -1.346", "P -1.840 -0.033 -1.282", "O -2.542 1.386 -1.285", "O -1.135 -0.221 0.064", "O -0.907 -0.199 -2.450", "O 0.790 1.893 -2.952", "O -2.713 -3.006 0.228", "O -0.540 3.093 -0.947", "H -1.347 1.426 1.700", "H -0.297 2.554 2.313", "H 0.627 0.466 2.858", "H 1.611 1.208 1.596", "H 0.585 -0.707 -1.501", "H 0.107 -2.776 1.850", "H 4.072 -0.398 0.513", "H 3.674 -2.732 0.084", "H 4.289 -2.005 2.290", "H -2.977 -1.829 -0.758", "H -1.879 2.134 -1.191", "H -0.353 2.262 0.675", "H 1.678 1.587 -2.715", "H 0.210 1.098 -2.846", "H -2.519 -3.830 -0.244", "H -1.857 -2.742 0.665", "H -0.623 4.054 -1.036", "H 0.053 2.783 -1.684"], "saddle 2": ["N -2.569 -2.113 0.102", "C -1.581 -1.676 -0.934", "Si 0.054 -0.998 -0.178", "O 0.197 -2.293 0.868", "O 0.869 -0.885 -1.649", "O 1.731 -0.333 0.544", "Si 3.283 -0.481 -0.047", "O 0.909 1.203 2.191", "P -0.472 1.479 1.582", "O -0.460 2.879 0.850", "O -1.632 1.450 2.522", "O -0.668 0.407 0.429", "O -3.687 -0.078 1.671", "O 1.616 3.313 -0.648", "O 1.317 1.631 -2.746", "H -3.390 -2.569 -0.314", "H -2.140 -2.789 0.745", "H -2.080 -0.921 -1.558", "H -1.382 -2.552 -1.569", "H 0.946 -2.280 1.481", "H 0.434 -1.319 -2.399", "H 3.517 -1.884 -0.454", "H 3.527 0.431 -1.185", "H 4.189 -0.120 1.069", "H 1.488 0.395 1.384", "H 0.362 3.048 0.275", "H -2.932 -1.318 0.688", "H -2.957 0.491 2.030", "H -4.120 -0.459 2.450", "H 1.542 2.694 -1.423", "H 2.434 3.061 -0.194", "H 1.159 0.736 -2.367", "H 0.498 1.851 -3.215"], "the products' complex": ["N -1.128 -2.128 1.054", "C -1.268 -2.189 -0.429", "Si -0.847 -0.598 -1.331", "O -1.854 -0.597 -2.621", "O 0.704 -0.571 -1.803", "O 1.333 -0.904 1.700", "Si 2.856 -1.472 1.385", "O 0.677 1.564 1.062", "P -0.770 1.806 0.688", "O -0.916 3.156 -0.130", "O -1.767 1.831 1.803", "O -1.209 0.676 -0.357", "O 0.658 3.323 -2.230", "O 2.282 1.455 -1.065", "O -3.072 -0.485 2.214", "H -1.864 -1.514 1.488", "H -1.236 -3.061 1.468", "H -2.305 -2.477 -0.654", "H -0.617 -2.993 -0.802", "H -1.670 -0.008 -3.369", "H 1.341 0.151 -1.554", "H 3.881 -0.510 1.863", "H 2.985 -2.755 2.114", "H 3.065 -1.712 -0.064", "H 1.113 0.052 1.487", "H 0.238 2.937 -3.015", "H -0.194 -1.763 1.350", "H 1.363 2.684 -1.971", "H -0.325 3.230 -0.946", "H 3.234 1.366 -0.906", "H 1.842 1.573 -0.181", "H -2.650 0.404 2.070", "H -3.881 -0.472 1.681"]}, "run_times": ["search by a learned potential (OrbMol-v2) plus a model of solvation (33 atoms): 621 s on 32 vCPUs (Intel Xeon).", "convergence of saddles, with the descents to their ends, by B3LYP-D4 in C-PCM water, in PySCF, 7 runs (33 atoms): 924 to 2,447 s each on 16 vCPUs (AMD EPYC).", "relaxation of the lowest candidates by B3LYP-D4 in C-PCM water, in PySCF, 3 runs (33 atoms): 632 to 671 s each on 16 vCPUs (AMD EPYC, Intel Xeon).", "vibrations by B3LYP-D4 in C-PCM water, in PySCF, 5 runs (33 atoms): 822 to 1,780 s each on 32 vCPUs (AMD EPYC, Intel Xeon).", "def2-TZVPD single points in PySCF, in four functionals in SMD water, and in ωB97M-V also in C-PCM and a vacuum, 11 runs (33 atoms): 987 to 1,608 s each on 8 vCPUs (AMD EPYC, Intel Xeon).", "search by a learned potential (OrbMol-v2) plus a model of solvation, 8 runs (16 to 18 atoms): 66 to 428 s each on 16 vCPUs (AMD EPYC, Intel Xeon).", "relaxation of the lowest candidates by B3LYP-D4 in C-PCM water, in PySCF, 6 runs (6 to 17 atoms): 17 to 276 s each on 4 vCPUs (AMD EPYC, Intel Xeon).", "vibrations by B3LYP-D4 in C-PCM water, in PySCF, 5 runs (16 to 18 atoms): 150 to 312 s each on 16 vCPUs (AMD EPYC, Intel Xeon).", "def2-TZVPD single points in PySCF, in four functionals in SMD water, and in ωB97M-V also in C-PCM and a vacuum, 7 runs (6 to 18 atoms): 39 to 446 s each on 4 vCPUs (AMD EPYC, Intel Xeon).", "search by a learned potential (OrbMol-v2) plus a model of solvation, 2 runs (6 to 8 atoms): 18 to 161 s each on 4 vCPUs (AMD EPYC).", "vibrations by B3LYP-D4 in C-PCM water, in PySCF, 2 runs (6 to 8 atoms): 21 to 79 s each on 4 vCPUs (AMD EPYC).", "relaxation of the lowest candidates by B3LYP-D4 in C-PCM water, in PySCF (18 atoms): 229 s on 8 vCPUs (Intel Xeon)."]}